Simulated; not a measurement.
{"material": "amorphous Al₅₁La₃₃Ta₁₆ oxide", "nominal_atomic_percent": {"Al": 19.17, "La": 12.41, "O": 62.41, "Ta": 6.02}, "how_its_cells_were_made": "The learned potential PET-MAD-S 1.6 cooled 6 melts of about 100 atoms (starting temperature 3500 to 3800 K) at 76 to 83 K/ps, with its pressure corrected to DFT's, to 45% of their starting temperature, and then to 300 K in a few ps. VASP, in r²SCAN+rVV10 without spin, then relaxed each glass's atoms and volume at 0 K. Springs kept the hot anions from pairing. So fast a quench leaves more disorder than a real glass has, and the composition may really crystallise or unmix.", "cell": "Number 1 of 6. One cell's values scatter about the glass's.", "atoms_in_the_cell": {"Al": 19, "La": 13, "O": 63, "Ta": 6}, "structure": {"method": "A learned potential's quench, last relaxed in r²SCAN+rVV10 by our DFT code.", "cubic_cell_side_angstrom": 11.072, "positions_angstrom": {"Al": [[6.6, 1.37, 8.54], [2.42, 6.24, 8.44], [9.67, 6.51, 1.36], [3.39, 1.72, 8.14], [4.92, 2.5, 1.95], [9.58, 9.32, 10.84], [10.57, 4.86, 9.96], [7.02, 9.39, 9.65], [1.75, 7.3, 5.74], [8.53, 1.74, 6.18], [1.31, 3.74, 8.04], [1.35, 2.68, 10.67], [3.9, 7.21, 2.16], [2.83, 4.57, 5.62], [3.56, 8.46, 10.53], [1.89, 10.93, 10.02], [4.61, 10.22, 8.26], [0.96, 7.44, 0.03], [0.05, 2.86, 5.41]], "La": [[10.97, 0.91, 2.29], [4.73, 8.22, 5.29], [7.18, 4.11, 10.67], [0.89, 10.98, 6.32], [10.03, 7.62, 8.08], [4.77, 1.12, 5.27], [1.22, 4.93, 2.68], [4.1, 10.49, 2.05], [7.83, 4.78, 6.9], [8.64, 3.85, 3.07], [8.08, 10.21, 4.53], [6.86, 7.57, 1.35], [9.84, 1.11, 9.04]], "O": [[8.24, 5.52, 1.11], [6.33, 10.66, 8.57], [9.54, 0.43, 6.71], [4.48, 10.12, 6.55], [3.01, 6.23, 5.03], [0.22, 1.3, 4.64], [7.44, 1.49, 10.08], [5.1, 1.93, 7.89], [2.24, 2.65, 9.12], [8.51, 0.36, 2.63], [4.83, 3.09, 0.22], [5.9, 1.02, 1.42], [6.77, 7.61, 9.8], [9.59, 11.04, 0.22], [8.31, 2.54, 1.11], [6.97, 4.97, 4.68], [1.97, 9.02, 5.3], [2.59, 4.66, 7.31], [6.48, 7.18, 7.0], [3.8, 5.46, 9.59], [5.21, 6.58, 3.18], [6.27, 3.37, 2.8], [10.97, 5.94, 0.29], [7.14, 1.15, 5.33], [9.12, 5.32, 9.09], [3.87, 7.01, 7.53], [3.22, 8.4, 3.18], [10.96, 8.46, 10.18], [4.39, 3.84, 5.18], [5.62, 9.95, 3.94], [1.19, 7.17, 7.35], [0.62, 7.1, 4.39], [0.91, 5.19, 9.0], [4.59, 8.22, 0.89], [3.99, 1.49, 3.07], [0.68, 10.91, 8.74], [5.54, 5.63, 0.57], [1.75, 10.59, 2.82], [3.96, 4.16, 2.44], [9.74, 8.69, 6.0], [0.91, 7.91, 1.73], [10.82, 3.21, 2.55], [10.77, 3.13, 10.2], [7.05, 9.94, 0.28], [1.33, 3.99, 4.89], [2.09, 3.86, 0.58], [9.3, 3.12, 5.35], [9.96, 6.0, 3.02], [4.68, 8.75, 9.22], [10.49, 9.37, 3.64], [2.63, 9.79, 0.04], [2.29, 7.39, 9.95], [2.85, 6.18, 1.28], [9.48, 6.11, 5.99], [8.74, 9.42, 9.25], [1.32, 1.05, 0.15], [2.74, 1.45, 6.55], [6.23, 5.02, 8.61], [3.38, 0.17, 9.03], [9.12, 8.12, 0.98], [7.87, 2.37, 7.71], [8.05, 7.87, 3.85], [0.15, 2.78, 7.2]], "Ta": [[5.32, 4.71, 3.78], [9.7, 7.36, 4.62], [7.7, 0.73, 0.92], [1.23, 8.88, 3.33], [5.51, 6.76, 8.52], [3.85, 4.76, 0.26]]}}, "density": {"method": "The volume that VASP's r²SCAN+rVV10 gave after the learned potential's quench.", "known_error": "It was 4% from the measured density (root mean square) in 45 oxide glasses and dense films.", "g_per_cm3": 5.4}, "thermal_conductivity": {"method": "Calculated by the harmonic theory of Allen and Feldman, in r²SCAN+rVV10 without spin, by our plane-wave PAW DFT code. That relaxed the cell's atoms again at its volume, to 0.003 eV/Å, and found its force constants by perturbation theory, at 500 eV and Γ. They were interpolated to 4×4×4 wavevectors, with the long-ranged forces of the Born charges. A mode's diffusivity sums its couplings to the others by the heat flux, and we gave that sum's delta function a Gaussian's standard deviation of 1.1 meV, which is four spacings of the lower half of the modes. The modes have Bose–Einstein statistics, and the structure is frozen at every temperature. Anharmonicity, the long free paths of sound waves, any electrons' heat and a film's interfaces are left out.", "known_error": "It usually reads low, and it failed its check on films. For about 55 bulk oxide glasses at room temperature, it gave a median 0.8 of the measured value, and 0.65 to 1.1 for eight in ten. About a quarter of those were measured as diffusivities, which we multiplied by our own heat capacities. For 19 oxide and nitride films the median was 0.8 too, but that range was 0.5 to 1.6, and it predicted the changes between one laboratory's films no better than assuming none. In–Zn and In–Ga–Zn oxides read 0.45 to 0.75, and no oxide of Hf or Zr could be checked. Other temperatures are nearly unchecked, and the cold values can be much lower still, as Si₃N₄'s was at 100 K.", "at_300_k_w_per_m_k": 0.789, "along_x_y_and_z_at_300_k_w_per_m_k": [0.803, 0.77, 0.792], "by_temperature_w_per_m_k": {"100 K": 0.377, "150 K": 0.532, "200 K": 0.646, "250 K": 0.729, "300 K": 0.789, "400 K": 0.865, "500 K": 0.909, "600 K": 0.936}}, "dielectric_response": {"method": "Perturbation theory in r²SCAN+rVV10 by our DFT code, on a shifted 2×2×2 mesh, with the ions' part from the harmonic modes at Γ. One soft mode can dominate that part in a cell.", "known_error": "These weren't themselves checked against measurements. In 356 oxide cells both constants were a median 2% above those of a method in VASP, whose static constant erred by about 25% against measured oxides. That one was 1.6 to 1.8 times too high for five of nine films with much La or Zr, and only 0.4 to 0.6 of the four highest measured constants, those of Nb₂O₅, SrTa₂O₆, LaLuO₃ and a bismuth borate.", "electronic_dielectric_constant": 3.58, "static_dielectric_constant": 18.5, "mean_born_charges_e": {"Al": 2.79, "La": 4.09, "O": -2.19, "Ta": 5.29}}, "run_times": ["r²SCAN+rVV10 relaxation, perturbation theory with a field and Allen–Feldman sums in our DFT code (101 atoms): 615 s on 16 vCPUs (AMD EPYC)."]}